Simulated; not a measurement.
{"formula": "Zr4Ru5Al", "space_group": "P4/mmm", "property": "orbital make-up of the electronic states", "method": {"name": "r²SCAN, with Löwdin's projections of the states", "program": "our DFT code", "known_error": "In our tests on 61 crystals, our DFT code and VASP agreed within 0.05 eV on a centre and 1 point on a share nine times in ten, but another choice of orbitals often changes a share by 10 to 60% of itself, and typically moves a centre by 0.1 eV, or by 0.3 for an early metal's d and 0.7 for a metal's p."}, "notes": ["Our DFT code projects the states on free atoms' orbitals, made orthogonal by Löwdin's method, and our own script averages over energy, so counts and shares are approximate.", "A shell's centre is the mean energy of the middle 80% of its filled states, over all its element's atoms, and its marks are the means around their 10% and 90% points. Its count includes its share of the bonds, so a formally empty shell has one too.", "Energies are from the Fermi level, and states are counted down to −12 eV, or −17 for Zr 4d and Al 3p. A shell may have gaps between its marks, so its centre is a mean and needn't be a level. Weight in a distant band can pull a mark far out, and the centre too.", "Densities of states are of both spins, and are converged to about 5%, except beside narrow peaks and in dips. Those at the Fermi level are averaged over about 0.1 eV, so beside a steep edge they take in its tail.", "The rest of the states lies in shells that aren't named, such as most elements' outer s, or in no orbital, as between the atoms. Most metals' empty p shells aren't projected on, so their neighbours' counts and shares take in part of that weight."], "values": {"filled_shells": {"Zr 4d": {"electrons_per_atom": 2.9, "centre_eV": -2.8, "lower_mark_eV": -4.3, "upper_mark_eV": -1.0}, "Ru 4d": {"electrons_per_atom": 7.4, "centre_eV": -2.52, "lower_mark_eV": -4.1, "upper_mark_eV": -1.1}, "Al 3p": {"electrons_per_atom": 2.0, "centre_eV": -3.48, "lower_mark_eV": -6.2, "upper_mark_eV": -1.0}}, "states_at_the_fermi_level_per_eV_per_atom": 0.23, "mean_states_per_eV_per_atom_in_ranges_from_the_fermi_level": {"−1.5 to 0 eV": 0.74, "−0.3 to 0 eV": 0.26, "0 to 0.3 eV": 0.24, "0 to 1.5 eV": 0.65}, "shares_at_the_fermi_level_percent": {"Ru 4d": 39, "Zr 4d": 33, "Al 3p": 7, "the rest": 22}, "states_at_the_fermi_level_per_eV_per_atom_of_its_element": {"Zr 4d": 0.19, "Ru 4d": 0.18, "Al 3p": 0.15}}, "structure": {"cell": {"a": 3.225, "c": 15.915}, "sites": [["Zr", "2g", 0, 0, 0.1038], ["Zr", "2g", 0, 0, 0.3115], ["Ru", "1c", 0.5, 0.5, 0], ["Ru", "2h", 0.5, 0.5, 0.2049], ["Ru", "2h", 0.5, 0.5, 0.4094], ["Al", "1b", 0, 0, 0.5]], "relaxed_in": "r²SCAN", "starting_structure": "a calculated one from the Open Quantum Materials Database"}, "ground_state": {"method": "r²SCAN", "program": "our DFT code", "energy_above_hull_meV_per_atom": 21, "magnetic_order": "none"}, "notes_on_the_results": {"notes": ["Within 1.5 eV of the Fermi level the density of states, per eV and atom and averaged over about 0.1 eV, is highest (1.33) at +1.20 eV. Within 1.5 eV of the Fermi level it is lowest (0.19) at +0.40 eV."]}, "run_times": {"this_property": ["Our DFT code, r²SCAN single point with density of states (10 atoms, 363 k-points, 2,000-point k-mesh for the density of states): 20 s on 16 vCPUs (AMD EPYC)."]}}